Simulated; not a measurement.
{"formula": "Cr3GaC2", "space_group": "P6_3/mmc", "property": "Bader charges", "method": {"name": "r²SCAN, with Bader's analysis of the density", "program": "our DFT code", "known_error": "In our tests on over 100 crystals, our DFT code's and VASP's mean charges of an element differed by 0.01 e in the median, and by about 0.3 e at most, in perchlorates, where our DFT code's match a calculation with all the electrons."}, "notes": ["Sites are numbered by element in the order of the structure's list, and are given only where an element's atoms differ by 0.05 e or more.", "A Bader charge is not an oxidation state: in a salt it's usually smaller, and in an alloy it also counts how the atoms share the space.", "Our own script averages the atoms' charges, and gives any maximum of the density on a bond between two like atoms of a non-metal or metalloid to those atoms.", "Electrons between the atoms, as in an electride, count as an atom's unless the density has a maximum there.", "The remaining notes are on the crystal's structure and ground state.", "r²SCAN puts the magnetic metals Cr, Fe and Co too low in energy beside many of their compounds, so one that has been made can seem unstable, most of all where that element is among its competing phases.", "r²SCAN can give a metal moments that are too large, or that the real one lacks, and can choose the wrong order."], "structure": {"cell": {"a": 2.974, "c": 17.065}, "sites": [["Cr", "2a", 0, 0, 0], ["Cr", "4f", "1/3", "2/3", 0.1271], ["Ga", "2b", 0, 0, 0.25], ["C", "4f", "1/3", "2/3", 0.5705]], "relaxed_in": "r²SCAN", "starting_structure": "a calculated one from the Open Quantum Materials Database"}, "values": {"mean_charges_e": {"Cr": 1.15, "Ga": -0.42, "C": -1.52}, "charges_of_unlike_sites_e": {"Cr1": 1.37, "Cr2": 1.04}, "mean_basin_volumes_Å3": {"Cr": 9.1, "Ga": 17.9, "C": 10.2}}, "ground_state": {"method": "r²SCAN", "program": "our DFT code", "energy_above_hull_meV_per_atom": 8, "magnetic_order": "ferrimagnetic"}, "run_times": {"this_property": ["Our DFT code, r²SCAN single point with Bader charges (12 atoms, 867 k-points, spin-polarised): 20 s on 16 vCPUs (AMD EPYC)."]}}